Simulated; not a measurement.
{"formula": "Y3NbFe8", "space_group": "R3m", "property": "magnetic moments under pressure", "method": {"name": "r²SCAN, from cells of slightly less and more volume with the shape and atoms relaxed, at 0 K", "program": "dft", "known_error": "In our tests of r²SCAN on three strongly magnetic metals, the net moment's fall with pressure was within 12% of the measured one in two of them, but three times too small in YFe₂, and in 29 crystals whose d ln m/d ln V was 1 or more, another meta-GGA found no magnetic order in half, and typically differed by a factor of two in the rest."}, "notes": ["The remaining notes are on the crystal's structure and ground state.", "r²SCAN puts the magnetic metals Cr, Fe and Co too low in energy beside many of their compounds, so one that has been made can seem unstable, most of all where that element is among its competing phases.", "r²SCAN can give a metal moments that are too large, or that the real one lacks, and can choose the wrong order."], "structure": {"cell": {"a": 5.126, "c": 25.099}, "sites": [["Y", "3a", 0, 0, 0], ["Y", "3a", 0, 0, 0.1258], ["Y", "3a", 0, 0, 0.5021], ["Nb", "3a", 0, 0, 0.6264], ["Fe", "3a", 0, 0, 0.313], ["Fe", "3a", 0, 0, 0.8133], ["Fe", "9b", 0.166, 0.834, 0.8987], ["Fe", "9b", 0.1679, 0.8321, 0.3941]], "relaxed_in": "r²SCAN", "starting_structure": "a calculated one from the Alexandria database"}, "values": {"log_moment_slope_with_log_volume": 0.96, "hydrostatic_bulk_modulus_GPa": 112}, "ground_state": {"method": "r²SCAN", "program": "dft", "energy_above_hull_meV_per_atom": 51, "magnetic_order": "ferrimagnetic"}, "notes_on_the_results": {"notes": ["With 2% less and more volume (steps of 0.02 in ln V), and the shape and atoms relaxed, in the same magnetic order, the pressure changes by +2.33 and −2.15 GPa, which is a bulk modulus of 112 GPa. Each 1% of volume changes a by 0.34% and c by 0.32%.", "The integral of the spin density's size, which is 2.26 μB per atom, changes by −1.95% when squeezed and by +1.90% when stretched, so d ln m/d ln V is 0.96. The net moment changes by −0.085 and +0.067 μB per formula unit."]}, "run_times": {"this_property": ["r²SCAN relaxation in a fixed cell, 5 runs (12 atoms, 500 k-points, spin-polarised): from 16 s (1 step) to 51 s (3 steps) on 16 vCPUs, summing to 3.0 min."]}}